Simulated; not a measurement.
{"formula": "Ni6Zn5Sn", "space_group": "Cmmm", "property": "Mössbauer parameters", "of": {"nucleus": "119Sn"}, "method": {"name": "r²SCAN", "program": "dft", "known_error": "In our tests its isomer shifts missed 27 measured ones by 0.12 mm/s on average, and its splittings were typically a quarter off, and too large for tin(II)."}, "notes": ["The parameters are for atoms at rest. Velocities are for the γ ray of 23.87 keV. The splitting has the sign of eQVzz, for the excited level's tabulated quadrupole moment Q of −132 mb (Stone, IAEA, INDC(NDS)-0833, 2021).", "The isomer shift is against CaSnO₃ or SnO₂, from the density at the nucleus by a straight line that is fitted to the measured shifts of 27 sites. How well it ranks similar crystals hasn't been tested.", "Spin–orbit coupling is left out, which can move the gradients at and beside Sn. In our tests it moved some heavy elements' by next to nothing, and Bi's in Bi₂Se₃ by over half."], "structure": {"cell": {"a": 3.849, "b": 11.555, "c": 6.587}, "sites": [["Ni", "4k", 0, 0, 0.2385], ["Ni", "8n", 0, 0.3315, 0.2408], ["Zn", "2b", 0.5, 0, 0], ["Zn", "4i", 0, 0.1666, 0], ["Zn", "4j", 0, 0.1745, 0.5], ["Sn", "2c", 0.5, 0, 0.5]], "relaxed_in": "r²SCAN", "starting_structure": "a calculated one from the Alexandria database"}, "values": {"sites": {"Sn": {"isomer_shift_mm_per_s": 1.38, "quadrupole_splitting_mm_per_s": 0.48, "Vzz_1e21_V_per_m2": -5.8, "asymmetry": 0.05, "Vzz_axis": "along c"}}}, "ground_state": {"method": "r²SCAN", "program": "dft", "energy_above_hull_meV_per_atom": 35, "magnetic_order": "none"}, "notes_on_the_results": {"notes": ["By Löwdin's projections, Sn's valence shell holds 1.52 s and 3.51 p electrons, of which the p orbital along the axis of Vzz holds 1.18 electrons, and the two across it 1.16 each on average. These counts move charge from anions to cations, so they compare only between sites with like neighbours, and to about 0.03 electron. In our tests an imbalance of under 0.2 electron followed the gradient poorly. In a few test crystals an s electron was worth about +3.6 mm/s of shift, and a p electron −0.4."]}, "run_times": {"this_property": ["r²SCAN single point with electric field gradients (12 atoms, 1,344 k-points): 26 s on 16 vCPUs (AMD EPYC).", "r²SCAN single point with electric field gradients (12 atoms, 600 k-points): 68 s on 4 vCPUs (AMD EPYC).", "r²SCAN single point (12 atoms, 600 k-points): 82 s on 4 vCPUs (AMD EPYC).", "Together these used 17 vCPU-minutes."]}}